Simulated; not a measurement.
{"formula": "SrSiN2", "space_group": "Pna2_1", "property": "spin–orbit splittings at the band edges", "method": {"name": "r²SCAN with spin–orbit coupling", "program": "dft", "known_error": "In our tests on 11 semiconductors with no atom heavier than tellurium, r²SCAN's split-off energies were typically 5% under the measured ones (in Carrier and Wei, arXiv:cond-mat/0403409), while its gaps are usually too narrow, and its spin splittings have had only one test against measurement (Sakano et al., arXiv:1205.3005)."}, "notes": ["The bands, and so the gap, were made self-consistent with spin–orbit coupling, with no atom moved.", "Coordinates of k are in the reciprocal axes of the conventional cell.", "The remaining notes are on the crystal's structure and ground state.", "The gap in r²SCAN is typically 20 to 30% too narrow, by our tests."], "values": {"r²SCAN_gap_without_the_coupling_eV": 3.56, "r²SCAN_gap_with_the_coupling_eV": 3.55, "valence_top_at": "near k = (0, 0.04, 0)", "conduction_bottom_at": "near k = (0.04, 0, 0.04)", "valence_spin_splitting_meV": 3, "valence_spin_splitting_coefficient_α_eV_Å": "under 0.05", "conduction_spin_splitting_meV": 9, "conduction_spin_splitting_coefficient_α_eV_Å": 0.1}, "measured": ["Measured on SrSiN2 (P21/c): band gap 4.2 eV (powder, diffuse reflectance)."], "structure": {"cell": {"a": 5.407, "b": 7.449, "c": 5.39}, "sites": [["Sr", "4a", 0.0815, 0.1176, 0], ["Si", "4a", 0.0522, 0.6266, 0.0177], ["N", "4a", 0.0031, 0.444, 0.8214], ["N", "4a", 0.1385, 0.1875, 0.4717]], "relaxed_in": "r²SCAN", "starting_structure": "a guess, made by putting other elements into another crystal's structure, and relaxing or resizing it with learned potentials"}, "ground_state": {"method": "r²SCAN", "program": "dft", "energy_above_hull_meV_per_atom": 68, "magnetic_order": "none"}, "notes_on_the_results": {"notes": ["Without the coupling, the valence edge at Γ has three levels within 280 meV. With it, the second pair of levels there lies 178 meV lower than the first, and the third 281 meV lower. The closest fit to one threefold level has a split-off energy of 10 meV. That doesn't count as a value, since unrelated levels can fit so small an energy by chance.", "Without the coupling, the conduction edge isn't a threefold level that lies clear of the other bands, so it gets no split-off energy.", "Spins at the valence edge: the band's two branches lie 3.2 meV apart. The edge lies 0.035 Å⁻¹ from Γ, where time reversal makes them meet, and under 1 meV higher than the band there. Near Γ they have no splitting that is linear in k, or one with a coefficient under 0.05 eV Å. The fit gives about 0.047, which is too small to be resolved here.", "Spins at the conduction edge: the band's two branches lie 9.3 meV apart. The edge lies 0.069 Å⁻¹ from Γ, where time reversal makes them meet, and 2.0 meV lower than the band there. Near Γ they part by 2αk, with a linear coefficient α of 0.10 eV Å along [1 0 0], under 0.05 along [0 1 0], and next to nothing at right angles to both. The spins circle round the point at right angles to k, in Rashba's pattern. Their component along any one axis makes up at most 83% of their squared length, with each direction of k weighted by its splitting squared. Rashba's pattern makes up 87% of the spins' squared length, with the same weights.", "The remaining notes are on the crystal's structure and ground state.", "The crystal lies 68 meV per atom above another structure of this formula, a measured one (COD 4343851) in space group P2_1/c."]}, "run_times": {"this_property": ["r²SCAN+SOC single point with band energies (16 atoms, 54 k-points, with a search for the band edges over many further k-points): 2.6 min on 16 vCPUs (Intel Xeon)."]}}